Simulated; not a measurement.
{"formula": "Sc2CrInC", "space_group": "P4/mmm", "property": "electric field gradients and quadrupole couplings", "method": {"name": "r²SCAN", "program": "dft", "known_error": "In our tests on 74 crystals, none a known magnet or with a U, 83 quadrupole couplings lay typically 10% from the measured ones, but small ones can be far off, and in four salts with nearly degenerate d orbitals Fe's Mössbauer splittings were mostly 1.6 to 3 times too large."}, "notes": ["The gradients are for atoms at rest. Vzz is the tensor's principal value of largest size. A coupling is the size of eQVzz/h, for the isotope's tabulated quadrupole moment Q (Stone, IAEA, INDC(NDS)-0833, 2021).", "Spin–orbit coupling is left out, which can move the gradients at and beside In. In our tests it moved some heavy elements' by next to nothing, and Bi's in Bi₂Se₃ by over half.", "The gradients are those of the magnetic state, whose order, uneven filling of the orbitals or slight distortion can give a site a gradient or an asymmetry that the structure's symmetry forbids. Where it makes a site's atoms differ, the largest is given. An NQR line leaves out the hyperfine field of that order, which would split it.", "The remaining notes are on the crystal's structure and ground state.", "r²SCAN puts the magnetic metals Cr, Fe and Co too low in energy beside many of their compounds, so one that has been made can seem unstable, most of all where that element is among its competing phases.", "r²SCAN can give a metal moments that are too large, or that the real one lacks, and can choose the wrong order."], "caution": "Some of these results are doubtful; see the notes after them.", "values": {"sites": {"Sc": {"Vzz_1e21_V_per_m2": -9.25, "asymmetry": 0.11, "isotope": "45Sc", "quadrupole_coupling_size_MHz": 49.2, "highest_NQR_line_MHz": 10.5}, "Cr": {"Vzz_1e21_V_per_m2": -12.2, "asymmetry": 0.0, "isotope": "53Cr", "quadrupole_coupling_size_MHz": 44.2, "highest_NQR_line_MHz": 22.1}, "In": {"Vzz_1e21_V_per_m2": -4.31, "asymmetry": 0.0, "Vzz_axis": "along c", "isotope": "115In", "quadrupole_coupling_size_MHz": 80.4, "highest_NQR_line_MHz": 13.4}, "C": {"Vzz_1e21_V_per_m2": -0.27, "asymmetry": 0.0}}}, "structure": {"cell": {"a": 4.531, "c": 4.129}, "sites": [["Sc", "2e", 0, 0.5, 0.5], ["Cr", "1a", 0, 0, 0], ["In", "1c", 0.5, 0.5, 0], ["C", "1b", 0, 0, 0.5]], "relaxed_in": "r²SCAN", "starting_structure": "a calculated one from the Alexandria database"}, "ground_state": {"method": "r²SCAN", "program": "dft", "energy_above_hull_meV_per_atom": 28, "magnetic_order": "antiferromagnetic"}, "notes_on_the_results": {"notes": ["By Löwdin's projections, In's p orbital along the axis of Vzz holds 0.95 electrons, and the two across it 0.93 each on average. These counts move charge from anions to cations, so they compare only between sites with like neighbours, and to about 0.03 electron. In our tests an imbalance of under 0.2 electron followed the gradient poorly.", "At Sc, Cr and C, a coarser mesh of k-points may change the gradient by up to a quarter, or by 0.04 × 10²¹ V/m² where it is small."]}, "run_times": {"this_property": ["r²SCAN single point with electric field gradients, 2 runs (10 atoms, spin-polarised): 14 s (1,152 k-points) and 18 s (2,268 k-points) on 16 vCPUs (AMD EPYC).", "r²SCAN single point (10 atoms, 512 k-points, spin-polarised): 60 s on 4 vCPUs (Intel Xeon).", "Together these used 13 vCPU-minutes."]}}